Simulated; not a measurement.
{"formula": "LaPtZn", "space_group": "P-62m", "property": "plasma frequency and Fermi velocity", "method": {"name": "r²SCAN", "program": "The DFT code and BoltzTraP2 26.3.1", "known_error": "In our tests on 28 metals, its plasma frequencies missed the measured ones by 13% in the median and were mostly too high, most of all in the magnets Fe and FeSn, at 1.7 and 2.6 times the measured."}, "notes": ["BoltzTraP2 interpolated the bands from 612 irreducible k-points. The sums over the Fermi surface are at 300 K, without spin–orbit coupling. The plasma frequency is Drude's, unscreened. All electrons are taken to have one mean free path λ, which isn't calculated. Correlations that make electrons heavier are left out."], "caution": "The crystal's structure or ground state is in some doubt; see the notes after the results.", "structure": {"cell": {"a": 7.457, "c": 4.066}, "sites": [["La", "3f", 0.4124, 0, 0], ["Pt", "1a", 0, 0, 0], ["Pt", "2d", "1/3", "2/3", 0.5], ["Zn", "3g", 0.7692, 0, 0.5]], "relaxed_in": "r²SCAN", "starting_structure": "a calculated one from the Open Quantum Materials Database"}, "values": {"plasma_frequency_eV": 3.7, "rms_fermi_velocity_1e5_m_per_s": 3.93, "resistivity_times_mean_free_path_1e-16_ohm_m2": 15.4, "lowest_plasma_frequency_eV": 3.25, "highest_plasma_frequency_eV": 4.47, "resistivity_times_mean_free_path_along_best_axis_1e-16_ohm_m2": 10.7, "resistivity_times_mean_free_path_along_worst_axis_1e-16_ohm_m2": 19.7}, "ground_state": {"method": "r²SCAN", "program": "dft", "energy_above_hull_meV_per_atom": 9, "magnetic_order": "none"}, "notes_on_the_results": {"notes": ["The plasma frequency is 3.25 eV in the ab plane and 4.47 along c, with a root mean square of 3.70. On their own k-mesh, these sums have 0.74 states per eV and atom at the Fermi level.", "The resistivity times λ is 19.7 × 10⁻¹⁶ Ω m² in the ab plane and 10.7 along c, with a harmonic mean of 15.4.", "The remaining notes are on the crystal's structure and ground state.", "The crystal lies 9 meV per atom above another structure of this formula, one built by analogy with a form of CePtZn, in space group Pnma."]}, "run_times": {"this_property": ["r²SCAN single point with band energies, 2 runs (9 atoms, 270 k-points): 23 s (bands at 56 k-points) and 35 s (bands at 108 k-points) on 4 vCPUs (AMD EPYC).", "r²SCAN single point with band energies, 5 runs (9 atoms, 270 k-points): from 16 s (bands at 240 k-points) to 32 s (bands at 612 k-points) on 16 vCPUs (AMD EPYC), summing to 2.1 min.", "BoltzTraP2, band interpolation and Boltzmann transport, 4 runs (9 atoms, 7 bands): from 4 s (240 irreducible k-points) to 7 s (612 irreducible k-points) on 4 vCPUs (AMD EPYC), summing to 23 s.", "Together these used 38 vCPU-minutes."]}}